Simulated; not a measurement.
{"formula": "GaMo4Se4S4", "space_group": "F-43m", "property": "Bader charges", "method": {"name": "r²SCAN, with Bader's analysis of the density", "program": "our DFT code", "known_error": "In our tests on over 100 crystals, our DFT code's and VASP's mean charges of an element differed by 0.01 e in the median, and by about 0.3 e at most, in perchlorates, where our DFT code's match a calculation with all the electrons."}, "notes": ["A Bader charge is not an oxidation state: in a salt it's usually smaller, and in an alloy it also counts how the atoms share the space.", "Our own script averages the atoms' charges, and gives any maximum of the density on a bond between two like atoms of a non-metal or metalloid to those atoms.", "The remaining notes are on the crystal's structure and ground state.", "r²SCAN can choose the wrong magnetic order, or give one to a crystal that really has none."], "caution": "The crystal's structure or ground state is in some doubt; see the notes after the results.", "values": {"mean_charges_e": {"Ga": 1.07, "Mo": 1.2, "Se": -0.75, "S": -0.72}, "mean_basin_volumes_Å3": {"Ga": 14.2, "Mo": 13.4, "Se": 25.0, "S": 22.7}}, "structure": {"cell": {"a": 10.114}, "sites": [["Ga", "4a", 0, 0, 0], ["Mo", "16e", 0.4019, 0.4019, 0.4019], ["Se", "16e", 0.1359, 0.1359, 0.1359], ["S", "16e", 0.6297, 0.6297, 0.6297]], "relaxed_in": "r²SCAN", "starting_structure": "a calculated one from the Materials Project"}, "ground_state": {"method": "r²SCAN", "program": "our DFT code", "energy_above_hull_meV_per_atom": 0, "magnetic_order": "ferromagnetic", "kind_of_order_is_decided_in_this_method": false}, "notes_on_the_results": {"notes": ["The remaining notes are on the crystal's structure and ground state.", "The magnetic order is undecided, since the lowest states are too close to rank with confidence.", "A distortion to a lower symmetry strains the crystal by up to 0.9% and shifts atoms by up to 0.04 Å, which is averaged out in the structure that is given.", "In r²SCAN, a gap as narrow as this crystal's is often half the real one, or less."]}, "run_times": {"this_property": ["Our DFT code, r²SCAN single point with Bader charges (13 atoms, 144 k-points, spin-polarised): 1.8 min on 4 vCPUs (AMD EPYC)."]}}